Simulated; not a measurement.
{"title": "A matched pair for the selective deposition of Co: CCTBA, with SiMe₃(NMe₂) as the inhibitor, on Cu(111) and on SiOCH", "precursor": "CCTBA [dicobalt hexacarbonyl tert-butylacetylene]", "inhibitor": "SiMe₃(NMe₂) [(dimethylamino)trimethylsilane]", "co-reactant": "H₂ [hydrogen]", "series": ["Selective deposition: each precursor, after SiMe₃(NMe₂) [(dimethylamino)trimethylsilane], on two surfaces. The first is bare Cu(111), and the second is methylated amorphous SiO₂ (a model of SiOCH), with 2.8 Si–CH₃ and 1.4 OH per nm²"], "method": "Plane-wave PAW DFT, on periodic slabs. Learned potentials quenched any glass and proposed the poses and paths, and r²SCAN+rVV10 refined the lowest, so it gives the structures, bond lengths and charges. The other functionals' energies are single points on those structures, with hybrids only where the slab has a gap. A lower pose or path may exist, and only a few sorts of first reaction were searched. On a layer those were up to three sorts at what is left of the surface, and one attack on the inhibitor.", "known_errors": "Such calculations failed our test of whether they predict a measured selectivity. A kinetic rule, which we fixed beforehand, turned their energies into a call of growth on one surface, on the other, or with no selectivity. It was right for 22 of 50 published cases (44%), where always saying “no selectivity” is right for 25. Of the 25 selective cases it got 6 and had 3 backwards, and it called 9 of the other 25 selective. Where all the functionals agreed it was right for 19 of 38. On 24 further cases it got 11, as does that same guess. This tests the slabs, the energies and that rule together, and says nothing of any one energy's accuracy. The simpler comparisons of rates that are given here weren't tested themselves, and neither they nor the methods' agreement should be read as a forecast of whether or where a film grows. Each surface is one small, ideal patch, which is taken to stay as it is. A rate is that of the most reactive site that was found, however scarce, so a face with few such sites can seem as reactive as one with many. Steps, grain boundaries, dirt, later reactions, the precursor's decomposition in the gas and the growth of nuclei are left out, so a ratio of first steps' rates isn't a film's selectivity. This method's transition states missed our check against measurements: r²SCAN+rVV10 put 18 of 19, mostly of small molecules on silicon and metals, lower against the gas than experiments do, and was off by 0.38 eV on average (76% of their mean size, or 3.7 decades in a rate at 250 °C), and rev-vdW-DF2 by 0.30 eV (59%). A second check judged r²SCAN+rVV10's mean errors by pass marks that we fixed beforehand. Its measurements are mostly of small molecules, and its desorptions mostly of weakly bound ones, near 200 K. The 55 free-energy barriers to desorption from metals were 22% off, mostly too high, which passes, but is no better than guessing one value for all (rev-vdW-DF2 was 30% off, mostly too low, and misses). Without Au and Ag r²SCAN+rVV10's error is 32%, which would miss. The 31 on bare oxides and graphite were 18% off, which passes (rev-vdW-DF2 was 29% off, and misses). The 20 prefactors of desorption were 1.5 decades off, mostly too high, which only just passes, but is no better than guessing one value for all. The 16 free-energy barriers to a first reaction on metals were 26% off, mostly too low, which misses (rev-vdW-DF2 was 26% off, mostly too low, and misses). The 14 free-energy barriers to a layer's decomposition on metals were 51% off, mostly too high, which misses, and is no better than guessing one value for all (rev-vdW-DF2 was 50% off, and misses). The worst was four times too high, in a perfect layer that left its fragments no free site, and 3 more layers gave no value. The 10 chances that a precursor reacts at a collision were 4.2 decades off, too high in 8, which misses, and is no better than guessing one value for all (rev-vdW-DF2 was 4.0 decades off, too high in 8, and misses). About half of those references are our estimates from the dose that saturates a face, whereas the calculation is for its best site. The 12 chances that H₂ or CH₄ reacts at a collision with a metal were 1.6 decades off, too high in 12, which passes (rev-vdW-DF2 was 1.0 decades off, too high in 10, and passes). The 43 full layers' densities were 27% off, which misses. On metals the outcome was right for 42 of 43 molecules that react on heating, and 18 of 27 that leave whole, which misses. Another 5 of its slowest cases hadn't ended. No rate was checked for a precursor of Mo, Ru or Hf, on a native oxide, or for any precursor on a layer. The SiOCH slab may not be in its lowest form. ", "definitions": "Energies are electronic ones, in eV, with no zero-point term. A binding energy, a top and a reaction energy count from the surface and the molecule apart, and are negative where they lie lower. A reaction's top is its highest saddle, or what stands in for one, and its products may lie higher still. Its barrier is that top above the whole molecule's bound state, as it's given. No barrier was searched between that state and the gas or a path's start, so the desorption barrier is taken as the binding's size. A reaction's values are those of the site where its path was followed, and its product may lie lower at another. A table of the fastest reaction's rates takes each method's own fastest at each temperature. But on a layer each reaction's way in from the gas was followed too, and gives the top where it's the harder step. A layer's loss counts from the intact layer, with any co-reactant apart. It's that of one of the better-held molecules, so a weaker one may go sooner, and the last ones later. A method that has no value for it is given r²SCAN+rVV10's in the fates. Those and the uptakes are a freshly dosed layer's, before any co-reactant. A star marks what is bound to the surface, and ·H a molecule or ligand that has taken up a hydrogen.", "rates": {"about": "Rates are by transition-state theory, from each named method's energies on r²SCAN+rVV10's structures, with a value for each temperature. The spread is the range of the methods' logarithms. rev-vdW-DF2 and optB88-vdW are close kin, so their agreement shows little. Gases are ideal, with their translation, rigid rotation, symmetry number and spin. Calculated vibrations are r²SCAN+rVV10's harmonic ones, of the whole molecule and of the surface's light atoms that it engages. A small imaginary one counts as real, and any under 50 cm⁻¹ is raised to that. Estimated vibrations come from a rule of ours, which turns a gas's rigid motions into soft vibrations and is fitted to calculated ones, so their prefactors are only typical ones. On 919 calculated states, most of them outside that fit, it misses the free energy's thermal part by 12% on average (about 13-fold in a rate at 280 °C), and by far more with bulky ligands, so it's shifted to match a like calculated state where there is one. For a bulky precursor that is bonded or reacting on an insulator's layer, that shift instead comes from fits of ours to how tightly its structure is held, made on about 4,000 calculated states. With each face left out in turn, they miss those states' thermal part by 5% on average (about threefold in a rate at 250 °C). They're less sure in the most crowded states, and at a top that is no saddle. Every site is taken to cover 0.2 nm², to match the calculated one, to ignore its neighbours and to trap each molecule that strikes it while it's empty. Desorption follows from that by detailed balance. “At once” marks a constant over kT/h, about 10¹³ s⁻¹, where this theory fails and no spread is given. A reaction's rate is how fast an unreacted site is converted for good, if that were its only reaction. A product can fall back until its by-product leaves, or until a further step uses it up, which is assumed to take a second. Only the time that a site spends unreacted is counted, so a rate can exceed that step's. A layer's group that leaves as a molecule counts as lost only once it's in the gas. An H atom that splits off an arriving molecule on a metal is assumed not to return. The rate includes the wait for a molecule, so it can't exceed the collisions, and methods that all reach that limit may still differ on the barrier. Tunnelling, other conformers and a weakly bound molecule's free gliding are left out, so the spread isn't the whole error. These are single steps on an ideal face, and not rates of growth.", "celsius": [150, 250, 350], "pressures_Pa": {"precursor": 10, "inhibitor": 100, "co-reactant": 100}}, "surfaces": {"Cu(111)": {"is": "bare Cu(111)", "work_function_eV": {"r²SCAN+rVV10": 4.94}}, "SiOCH": {"is": "methylated amorphous SiO₂ (a model of SiOCH), with 2.8 Si–CH₃ and 1.4 OH per nm²", "note": "This is one patch of 1.5 nm² of one glass, whose sites differ from each other and from other patches'. It has strained small rings, and hollows about 5 Å deep. Its methyls are all on top, where a real low-k film also has them inside, and often pores.", "slab's_band_edges_from_the_vacuum_eV": {"r²SCAN+rVV10": {"highest_filled": -7.73, "lowest_empty": -1.43}, "HSE06-D3(BJ)": {"highest_filled": -8.57, "lowest_empty": -1.24}}}}, "precursor_on_the_clean_surfaces": {"SiOCH": {"cell": "1.45 nm², 109 atoms before the gas, 1×1 k-points and 540 eV", "whole_molecule": {"held_by": "no bond or hydrogen bond, going by distances", "shortest_distances_Å": {"its Co to the face's H": 2.62}, "bader_charge_of_the_bound_molecule_e": 0.02, "binding_energy_eV": {"r²SCAN+rVV10": -0.75, "rev-vdW-DF2": -0.66, "optB88-vdW": -0.97, "HSE06-D3(BJ)": -0.85, "ωB97M-V": -0.82, "spread": "0.31 eV (41%)"}, "vibrations": "calculated", "desorption": {"log10_prefactor_per_second_at_250_C": 18.5, "log10_rate_constant_per_second": {"r²SCAN+rVV10": [10.8, 12.3, "at once"], "rev-vdW-DF2": [12.0, "at once", "at once"], "optB88-vdW": [8.2, 10.2, 11.5], "HSE06-D3(BJ)": [9.7, 11.4, 12.5], "ωB97M-V": [10.1, 11.7, 12.8], "spread": [3.8, null, null]}}}, "fastest_reaction_by_r²SCAN+rVV10_at_250_C": {"equation": "CCTBA → Co₂(CO)₅(C₆H₁₀)* + CO", "doubts": ["Some of these results are doubtful; see the notes after them."], "sort": "loss of its CO to the gas", "lengths_at_its_top_Å": {"Co–C, parting": 5.4, "Co–O, forming": 2.67}, "barrier_eV": {"rev-vdW-DF2": 1.48, "optB88-vdW": 1.44, "HSE06-D3(BJ)": 1.35, "ωB97M-V": 1.26}, "reaction_energy_with_the_by_product_in_the_gas_eV": {"r²SCAN+rVV10": 0.89, "rev-vdW-DF2": 0.95, "optB88-vdW": 0.61, "HSE06-D3(BJ)": 0.47, "ωB97M-V": 0.23, "spread": "0.72 eV (81%)"}, "vibrations": "calculated and estimated", "log10_prefactor_per_second_at_250_C": 11.4, "notes_on_the_results": {"doubts": ["A constrained structure stands in for its transition state, so its rate is rough."]}}, "log10_rate_of_the_fastest_reaction_per_site_per_second": {"rev-vdW-DF2": [-14.6, -12.4, -11.0], "optB88-vdW": [-10.4, -9.0, -8.1], "HSE06-D3(BJ)": [-10.8, -9.4, -8.4], "ωB97M-V": [-10.1, -8.8, -7.9]}, "other_reactions": [{"equation": "O–H* + CCTBA → O–Co₂(CO)₆(C₆H₁₀·H)*", "doubts": ["Its top is the highest structure on the lowest way through all that DFT's search calculated, and may be no true saddle."], "r²SCAN+rVV10": {"reaction_energy_eV": 0.18}, "notes_on_the_results": {"doubts": ["At 250 °C its product mostly falls back."]}}]}}, "inhibitor_on_the_clean_surfaces": {"Cu(111)": {"cell": "0.88 nm², 64 atoms before the gas, 4×4 k-points and 510 eV", "whole_molecule": {"held_by": "no bond or hydrogen bond, going by distances", "shortest_distances_Å": {"its N to the face's Cu": 2.36}, "its_most_stretched_bond": "Si–N, by 4%", "bader_charge_of_the_bound_molecule_e": 0.0, "binding_energy_eV": {"r²SCAN+rVV10": -0.93, "rev-vdW-DF2": -0.66, "optB88-vdW": -0.81, "spread": "0.27 eV (29%)"}, "vibrations": "calculated", "desorption": {"log10_prefactor_per_second_at_250_C": 18.0, "log10_rate_constant_per_second": {"r²SCAN+rVV10": [7.8, 9.7, 11.0], "rev-vdW-DF2": [11.0, 12.4, "at once"], "optB88-vdW": [9.2, 10.9, 12.0], "spread": [3.2, 2.7, null]}}}, "fastest_reaction_by_r²SCAN+rVV10_at_250_C": {"equation": "SiMe₃(NMe₂) → C₅H₁₄NSi* + H*, by C–H scission", "doubts": ["Some of these results are doubtful; see the notes after them."], "sort": "scission of one of its C–H bonds", "lengths_at_its_top_Å": {"C–H, parting": 2.1}, "bader_charge_of_the_gas's_atoms_at_its_end_e": -0.26, "barrier_eV": {"r²SCAN+rVV10": 0.96, "rev-vdW-DF2": 0.87, "optB88-vdW": 0.94, "spread": "0.09 eV (9%)"}, "top_eV": {"r²SCAN+rVV10": 0.03, "rev-vdW-DF2": 0.21, "optB88-vdW": 0.13, "spread": "0.18 eV"}, "reaction_energy_eV": {"r²SCAN+rVV10": -0.37, "rev-vdW-DF2": -0.09, "optB88-vdW": -0.17, "spread": "0.28 eV (76%)"}, "vibrations": "calculated", "log10_prefactor_per_second_at_250_C": 13.2, "notes_on_the_results": {"doubts": ["By r²SCAN+rVV10 at 250 °C its H could return within a second, so its rate holds only if that H is carried off."]}}, "log10_rate_of_the_fastest_reaction_per_site_per_second": {"r²SCAN+rVV10": [0.8, 0.7, 0.7], "rev-vdW-DF2": [-1.3, -1.0, -0.8], "optB88-vdW": [-0.3, -0.2, -0.1], "spread": [2.1, 1.7, 1.5]}, "other_reactions": [{"equation": "SiMe₃(NMe₂) → SiMe₃* + NMe₂*", "r²SCAN+rVV10": {"top_eV": 0.87, "reaction_energy_eV": -0.45}}]}, "SiOCH": {"cell": "1.45 nm², 109 atoms before the gas, 1×1 k-points and 540 eV", "whole_molecule": {"held_by": "1 hydrogen bond between its N and the face's H", "shortest_distances_Å": {"its N to the face's H": 1.68}, "bader_charge_of_the_bound_molecule_e": 0.08, "binding_energy_eV": {"rev-vdW-DF2": -0.79, "optB88-vdW": -0.98, "HSE06-D3(BJ)": -0.88, "ωB97M-V": -0.82}, "vibrations": "calculated", "desorption": {"log10_prefactor_per_second_at_250_C": 18.2, "log10_rate_constant_per_second": {"r²SCAN+rVV10": [9.3, 11.0, 12.2], "rev-vdW-DF2": [9.9, 11.5, 12.6], "optB88-vdW": [7.6, 9.7, 11.0], "HSE06-D3(BJ)": [8.8, 10.6, 11.8], "ωB97M-V": [9.5, 11.2, 12.3], "spread": [2.3, 1.8]}}}, "fastest_reaction_by_r²SCAN+rVV10_at_250_C": {"equation": "O–H* + SiMe₃(NMe₂) → O–SiMe₃* + HNMe₂", "sort": "exchange of its NMe₂ with the face's O–H", "lengths_at_its_top_Å": {"O–H, parting": 1.65, "H–N, forming": 1.05, "Si–O, forming": 2.31}, "barrier_eV": {"r²SCAN+rVV10": 0.56, "rev-vdW-DF2": 0.52, "optB88-vdW": 0.49, "HSE06-D3(BJ)": 0.58, "ωB97M-V": 0.5, "spread": "0.09 eV (16%)"}, "top_eV": {"r²SCAN+rVV10": -0.28, "rev-vdW-DF2": -0.27, "optB88-vdW": -0.49, "HSE06-D3(BJ)": -0.3, "ωB97M-V": -0.32, "spread": "0.22 eV (79%)"}, "reaction_energy_with_the_by_product_in_the_gas_eV": {"r²SCAN+rVV10": -1.0, "rev-vdW-DF2": -0.93, "optB88-vdW": -1.06, "HSE06-D3(BJ)": -1.07, "ωB97M-V": -1.02, "spread": "0.14 eV (14%)"}, "desorption_barrier_of_the_by_product_eV": {"r²SCAN+rVV10": 0.41, "rev-vdW-DF2": 0.4, "optB88-vdW": 0.57, "HSE06-D3(BJ)": 0.46, "ωB97M-V": 0.45, "spread": "0.17 eV (41%)"}, "vibrations": "calculated", "log10_prefactor_per_second_at_250_C": 11.9}, "log10_rate_of_the_fastest_reaction_per_site_per_second": {"r²SCAN+rVV10": [0.6, 0.3, 0.0], "rev-vdW-DF2": [0.5, 0.2, 0.0], "optB88-vdW": [3.0, 2.2, 1.7], "HSE06-D3(BJ)": [0.8, 0.4, 0.2], "ωB97M-V": [1.1, 0.6, 0.4], "spread": [2.5, 2.0, 1.7]}}}, "inhibitor_layers": {"Cu(111)": {"form": "a layer of SiC₅H₁₄N from SiMe₃(NMe₂), held by C–Cu bonds (SiMe₃(NMe₂) → SiC₅H₁₄N* + ½ H₂)", "height_Å": 6.2, "bonds_to_the_face": {"C–Cu": {"for_each_molecule": 1.5, "mean_Å": 2.17}, "N–Cu": {"for_each_molecule": 0.2, "mean_Å": 2.19}}, "share_of_the_face_hidden_from_above": 0.98, "widest_opening_from_above_Å": 0.5, "widest_opening_with_one_missing_Å": 5.2, "energy_of_adding_the_first_eV": {"r²SCAN+rVV10": -0.1, "rev-vdW-DF2": 0.21, "optB88-vdW": 0.15, "spread": "0.31 eV (310%)"}, "notes_on_the_results": {"doubts": ["By r²SCAN+rVV10 this form wouldn't be taken up in 100 s at 100 Pa and then stay for a second, between 100 and 300 °C, so the layer may not form.", "At 200 °C, with the inhibitor at 100 Pa and what it gives off at 0.1 Pa, this layer's free energy is about 2.2 eV a cell above that of the clean face, by r²SCAN+rVV10 and a lone molecule's thermal terms. So it would fill only with more of the inhibitor, or less of that gas."]}}, "SiOCH": {"form": "a layer of SiC₃H₉ from SiMe₃(NMe₂), held by Si–O bonds, in place of some of the face's H (SiMe₃(NMe₂) + H* → SiC₃H₉* + C₂H₇N)", "doubts": ["Some of these results are doubtful; see the notes after them."], "molecules_in_the_cell": 1, "molecules_per_nm2": 0.7, "height_Å": 3.1, "bonds_to_the_face": {"Si–O": {"for_each_molecule": 1.0, "mean_Å": 1.65}}, "share_of_the_face_hidden_from_above": 0.2, "widest_opening_from_above_Å": 10.4, "face's_protons_left_in_the_cell": {"O–H": 1}, "energy_of_adding_the_first_eV": {"r²SCAN+rVV10": -1.0, "rev-vdW-DF2": -0.94, "optB88-vdW": -1.09, "HSE06-D3(BJ)": -1.1, "ωB97M-V": -1.03, "spread": "0.16 eV (16%)"}, "loss_by_H₂": {"equation": "C₃H₉Si* + H₂ → C₃H₁₀Si + H*", "top_eV": {"r²SCAN+rVV10": 2.55, "rev-vdW-DF2": 2.48, "optB88-vdW": 2.53, "HSE06-D3(BJ)": 2.57, "ωB97M-V": 2.67, "spread": "0.19 eV (7%)"}, "reaction_energy_with_the_by_product_in_the_gas_eV": {"r²SCAN+rVV10": 1.37, "rev-vdW-DF2": 1.31, "optB88-vdW": 1.5, "HSE06-D3(BJ)": 1.38, "ωB97M-V": 1.38, "spread": "0.19 eV (14%)"}, "vibrations": "calculated", "log10_rate_per_molecule_per_second": {"r²SCAN+rVV10": [-27.3, -21.4, -17.4], "rev-vdW-DF2": [-26.5, -20.7], "optB88-vdW": [-27.1, -21.2, -17.2], "HSE06-D3(BJ)": [-27.5, -21.5, -17.5], "ωB97M-V": [-28.8, -22.6, -18.4]}}, "notes_on_the_results": {"doubts": ["The layer that we call full hides 20% of the face, not counting the face's own groups, and has an opening 10.4 Å wide. One more molecule can be added, and only our criterion on its energy stops the layer there."]}}}, "precursor_on_a_full_layer": {"Cu(111)": "It wasn't calculated, since this layer isn't shown to stay at any of these temperatures, by any of the methods.", "SiOCH": {"cell": "1.45 nm², with 121 atoms in the slab and its layer, 1×1 k-points and a cutoff of 540 eV", "not_searched": ["No attack on the inhibitor was searched, since none of the usual sorts suits it and this precursor.", "The clean face's reaction O–H* + CCTBA → O–Co₂(CO)₆(C₆H₁₀·H)* wasn't searched here."], "whole_molecule": {"held_by": "no bond or hydrogen bond, going by distances", "shortest_distances_Å": {"its O to the face's Si": 3.18}, "height_of_its_Co_above_the_undisturbed_layer's_highest_heavy_atom_Å": -0.2, "bader_charge_of_the_bound_molecule_e": -0.03, "binding_energy_eV": {"r²SCAN+rVV10": -0.82, "rev-vdW-DF2": -0.64, "optB88-vdW": -1.04, "ωB97M-V": -0.9}, "vibrations": "estimated", "desorption": {"log10_prefactor_per_second_at_250_C": 18.9, "log10_rate_constant_per_second": {"r²SCAN+rVV10": [10.5, 12.1, "at once"], "rev-vdW-DF2": [12.6, "at once", "at once"], "optB88-vdW": [7.8, 9.9, 11.4], "HSE06-D3(BJ)": [10.2, 11.9, 13.0], "ωB97M-V": [9.5, 11.4, 12.5], "spread": [4.8, null, null]}}}, "fastest_reaction_by_r²SCAN+rVV10_at_250_C": {"equation": "CCTBA → Co₂(CO)₅(C₆H₁₀)* + CO", "sort": "loss of its CO to the gas", "lengths_at_its_top_Å": {"Co–C, parting": 2.64, "Co–O, forming": 2.21}, "barrier_eV": {"r²SCAN+rVV10": 2.36, "rev-vdW-DF2": 2.28, "optB88-vdW": 2.21, "HSE06-D3(BJ)": 2.19, "ωB97M-V": 2.06, "spread": "0.30 eV (13%)"}, "top_eV": {"r²SCAN+rVV10": 1.54, "rev-vdW-DF2": 1.64, "optB88-vdW": 1.17, "HSE06-D3(BJ)": 1.35, "ωB97M-V": 1.16, "spread": "0.48 eV (31%)"}, "reaction_energy_with_the_by_product_in_the_gas_eV": {"r²SCAN+rVV10": 1.44, "rev-vdW-DF2": 1.54, "optB88-vdW": 1.14, "HSE06-D3(BJ)": 0.87, "ωB97M-V": 0.54, "spread": "1.00 eV (69%)"}, "desorption_barrier_of_the_by_product_eV": {"r²SCAN+rVV10": 0.23, "rev-vdW-DF2": 0.23, "optB88-vdW": 0.34, "HSE06-D3(BJ)": 0.28, "ωB97M-V": 0.26, "spread": "0.11 eV (48%)"}, "vibrations": "estimated", "log10_prefactor_per_second_at_250_C": 12.4}, "log10_rate_of_the_fastest_reaction_per_site_per_second": {"r²SCAN+rVV10": [-21.7, -18.1, -15.6], "rev-vdW-DF2": [-22.9, -16.4], "optB88-vdW": [-17.2, -14.5, -12.6], "HSE06-D3(BJ)": [-19.4, -16.2, -14.0], "ωB97M-V": [-17.2, -14.4, -12.5]}}}, "precursor_on_a_layer_with_one_molecule_missing": {"Cu(111)": "It wasn't calculated, since this layer isn't shown to stay at any of these temperatures, by any of the methods.", "SiOCH": "The cell holds one molecule, so this is the clean surface."}, "run_times": {"about": "Measured hours of all the calculations that this pair draws on, most of which other records share. A card is a GPU.", "programs": ["dft", "dft", "PET-MAD-S 1.6.0", "dft-python", "simple-dftd3 1.7"], "r²SCAN+rVV10": {"core_hours": 2899.29}, "rev-vdW-DF2": {"core_hours": 249.32}, "optB88-vdW": {"core_hours": 255.81}, "HSE06-D3(BJ)": {"core_hours": 54.75, "card_hours": 0.09}, "ωB97M-V": {"core_hours": 444.82, "card_hours": 0.18}, "searches, and other runs": {"core_hours": 751.7, "card_hours": 0.19}}}